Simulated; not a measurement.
{"formula": "YAmV2O8", "space_group": "I-4m2", "property": "band gap", "method": {"name": "HSE06, without phonons or spin–orbit coupling", "program": "our DFT code", "known_error": "We have no test on such magnets, and in our tests on four magnetic dioxides of actinides HSE06 missed the measured gap by 0.3 eV on average."}, "notes": ["Whether the gap is direct is judged in the zone of the magnetic cell, which is twice as large as the crystal's primitive cell and folds its bands.", "With americium this gap may depend on the code: in our one test, of its diiodide, VASP's was 0.4 eV narrower than our DFT code's.", "HSE06 with spin–orbit coupling isn't set up here for magnets.", "Spin–orbit coupling, which is left out, splits a partly filled f shell, and may change this gap markedly.", "The remaining notes are on the crystal's structure and ground state.", "Nearly all the compounds of Am from which the hull is built are copies of like elements' compounds, so a missing competing phase is likelier than usual.", "A partly filled 5f shell has several states in r²SCAN, and a calculation can end in one that is up to 0.1 eV per atom above the lowest, with another gap and another ranking of the magnetic orders. In our tests against measurement, r²SCAN bound trivalent americium too weakly, by about 0.8 eV for each Am atom, and tetravalent by 0.4. So it can make americium divalent where it really isn't.", "The ground state's moments on americium are the spins alone, without the orbital moments that spin–orbit coupling brings. In trivalent americium, the usual kind, the orbital moment cancels the spin, so americium may really have no moment.", "r²SCAN puts the filled 5f levels of americium too high and the empty ones too low, so the real gap may be much wider than r²SCAN's, as it was by 1.5 to 2 eV in our tests of three dioxides.", "The ground state's two gaps alone don't show whether spin–orbit coupling has inverted the bands.", "r²SCAN can choose the wrong magnetic order, or give one to a crystal that really has none."], "values": {"band_gap_eV": 2.88, "gap_type": "indirect", "least_direct_gap_eV": 2.93, "band_gap_with_spin_orbit_eV": null}, "structure": {"cell": {"a": 7.215, "c": 6.347}, "sites": [["Y", "2a", 0, 0, 0], ["Am", "2c", 0, 0.5, 0.25], ["V", "2b", 0, 0, 0.5], ["V", "2d", 0, 0.5, 0.75], ["O", "8i", 0.1801, 0, 0.6752], ["O", "8i", 0.3148, 0, 0.0817]], "relaxed_in": "r²SCAN", "starting_structure": "a guess, made by putting other elements into another crystal's structure, with its cell estimated from like compounds, by learned potentials and a fit to DFT's volumes"}, "ground_state": {"method": "r²SCAN", "program": "our DFT code", "energy_above_hull_meV_per_atom": 4, "band_gap_eV": 0.67, "band_gap_with_spin_orbit_eV": 0.41, "magnetic_order": "antiferromagnetic"}, "run_times": {"this_property": ["Our DFT code, HSE06 single point with band energies, 2 runs (24 atoms, 24 k-points, bands at 3 k-points, spin-polarised): 6.0 to 11 min each on 16 vCPUs (Intel Xeon).", "Our DFT code, PBEsol+U single point, 2 runs (24 atoms, 12 k-points, spin-polarised): 41 to 62 s each on 4 vCPUs (Intel Xeon).", "Our DFT code, PBEsol+U search for the lowest filling of the orbitals (24 atoms, 12 k-points, spin-polarised, light settings): 2.9 min on 4 vCPUs (Intel Xeon).", "Together these used 4.7 vCPU-hours."]}}